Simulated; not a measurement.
{"formula": "MnPdPtO6", "space_group": "P-31c", "property": "a calculation that gave no result", "of": {"calculation": "magnetocrystalline anisotropy", "settings": {"functional": "r2SCAN", "self-consistent": false}}, "method": {"name": "magnetocrystalline anisotropy, for the crystal as relaxed in r²SCAN", "program": "dft"}, "notes": ["The remaining notes are on the crystal's structure and ground state.", "r²SCAN can choose the wrong magnetic order, or give one to a crystal that really has none."], "caution": "The crystal's structure or ground state is in some doubt; see the notes after the results.", "structure": {"cell": {"a": 5.022, "c": 8.227}, "sites": [["Mn", "2b", 0, 0, 0], ["Pd", "2c", "1/3", "2/3", 0.25], ["Pt", "2d", "2/3", "1/3", 0.25], ["O", "12i", -0.0001, 0.3311, 0.6198]], "relaxed_in": "r²SCAN", "starting_structure": "a calculated one from the Alexandria database"}, "ground_state": {"method": "r²SCAN", "program": "dft", "energy_above_hull_meV_per_atom": 139, "magnetic_order": "antiferromagnetic"}, "notes_on_the_results": {"notes": ["The anisotropy is not settled, since the spins' response to spin–orbit coupling comes out unstable. An unstable response may be the method's fault, or the calculated collinear order may be no minimum.", "The remaining notes are on the crystal's structure and ground state.", "A non-collinear magnetic order, of which none was calculated, is likely to be lower.", "The ground state's band edges weren't searched for again with spin–orbit coupling, so its gap with that may be too wide.", "Without a U, the gap in r²SCAN of a compound with moments on an open d shell can be several times too narrow."]}, "run_times": {"this_calculation": ["r²SCAN single point with force-theorem magnetic anisotropy, stopped by an error, 3 runs (36 atoms, 54 k-points, spin-polarised): 93 s to 4.0 min each on 16 vCPUs (Intel Xeon), summing to 7.2 min."]}}